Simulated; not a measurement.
{"formula": "LuZn3N3", "space_group": "P6_3/mmc", "property": "relaxed structure and formation energy", "method": {"name": "r²SCAN", "program": "dft", "known_error": "On compounds other than oxides and halides in our tests, it missed measured formation enthalpies by 0.06 eV per atom and volumes by 1.6% on average. Its competing phases and elements may have used any of our builds. Put on one zero, their energies agreed within 0.13 meV per atom in nine of ten, but about one magnetic run in fifty ended in another state."}, "notes": ["A learned potential took the relaxation's first steps, and DFT finished it. No distortion of lower symmetry was looked for, except any that an order of spins or orbitals brings, so the crystal may be unstable against one.", "The hull is built from a list of measured and predicted phases of these elements, in the same method. Most of those were relaxed by a learned potential and then loosely by DFT, which in a few left the potential's cell as it was.", "A label such as Zn1 counts that element's sites, in the structure's order.", "The formation energy is relative to hcp Lu (ferromagnetic in r²SCAN, unlike the real metal; the moments lower that metal by about 25 meV per Lu atom), hcp Zn and N₂ molecules.", "Our list of phases has no other structure of this formula, so none was compared."], "values": {"formation_energy_eV_per_atom": -0.645, "energy_above_hull_meV_per_atom": 0, "cohesive_energy_eV_per_atom": 3.95, "band_gap_eV": 0.77, "gap_is_direct": true, "least_direct_gap_eV": 0.77, "density_g_per_cm3": 8.19, "volume_Å3_per_atom": 11.96, "magnetic_order": "none", "dimensions_of_bonding": 3, "is_polar": false, "nearest_neighbours_Å": {"Zn–N": 1.94, "Lu–N": 2.35}, "neighbours": {"Lu": "6 N at 2.35 Å, 6 Zn at 2.97 Å and 6 Lu at 3.36 Å [LuN₆ octahedron]", "Zn1": "3 N at 1.94 Å [ZnN₃ trigonal plane]", "Zn2": "4 N (1 at 2.02 and 3 at 2.15 Å), 3 Zn at 2.80 Å and 3 Lu at 2.97 Å [ZnN₄ tetrahedron, angles 103 to 115°]", "N1": "5 Zn (3 at 1.94 and 2 at 2.02 Å)", "N2": "3 Zn at 2.15 Å and 3 Lu at 2.35 Å"}, "lowest_mixture_of_other_formulas": [{"formula": "Zn3N2", "space_group": "Ia-3", "share_of_atoms": 0.714, "formation_energy_eV_per_atom": -0.029, "structure_is_from": "the Materials Project"}, {"formula": "LuN", "space_group": "Fm-3m", "share_of_atoms": 0.286, "formation_energy_eV_per_atom": -2.068, "structure_is_from": "the Materials Project"}], "energy_above_that_mixture_meV_per_atom": -33}, "structure": {"cell": {"a": 3.362, "c": 17.112}, "sites": [["Lu", "2a", 0, 0, 0], ["Zn", "2c", "1/3", "2/3", 0.25], ["Zn", "4f", "1/3", "2/3", 0.6317], ["N", "2d", "1/3", "2/3", 0.75], ["N", "4f", "1/3", "2/3", 0.0778]], "relaxed_in": "r²SCAN", "before_relaxation": {"source": "a calculated one, made by putting other elements into a structure from the Materials Project or the Crystallography Open Database and relaxing it with the learned potential PET-OMat", "space_group": "P6_3/mmc", "cell": {"a": 3.396, "c": 17.257}, "sites": [["Lu", "2a", 0, 0, 0], ["Zn", "2c", "1/3", "2/3", 0.25], ["Zn", "4f", "1/3", "2/3", 0.6311], ["N", "2d", "1/3", "2/3", 0.75], ["N", "4f", "1/3", "2/3", 0.0761]]}}, "notes_on_the_results": {"notes": ["Through its 6 N, Lu shares edges with 6 Lu and 6 Zn, and corners with 6 Zn. Through its 3 N, Zn1 shares corners with 12 Zn (Zn–N–Zn 90 to 120°). Through its 4 N, Zn2 shares edges with 3 Lu, and corners with 3 Lu and 10 Zn (Zn–N–Zn 90 to 180°).", "No moments survive from a start with parallel spins.", "The band gap is direct, at Γ.", "At its size, the gap in r²SCAN is typically 20 to 40% too narrow, by our tests, and can be under half the real one."]}, "run_times": {"relaxation_and_ground_state": ["r²SCAN single point, 3 runs (14 atoms): from 14 s (98 k-points, spin-polarised) to 35 s (576 k-points) on 4 vCPUs (Intel Xeon), summing to 63 s.", "r²SCAN relaxation (14 atoms, 162 k-points, 5 steps): 13 s on 4 vCPUs (AMD EPYC 9R45).", "r²SCAN single point with band energies, 2 runs (14 atoms, 162 k-points): 5 s (bands at 3 k-points) and 44 s (bands at 96 k-points) on 4 vCPUs.", "Together these used 8.3 vCPU-minutes."]}}